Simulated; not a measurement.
{"formula": "ZrCrFe", "space_group": "C2/m", "property": "magnetic ordering temperature, exchange couplings and magnons", "method": {"name": "r²SCAN linear response, with a classical Monte Carlo", "program": "The DFT code and UppASD 6.0.2"}, "notes": ["The spins are turned slightly, with all the electrons free to relax, and the energy is mapped on E = −Σ J e·e over pairs of unit vectors, so a positive J favours parallel spins.", "The Curie–Weiss temperature is much rougher than an ordering temperature, and can have the wrong sign where couplings compete.", "A coupling's neighbours are the number of such pairs that an atom of its first site has, on average.", "An element's sites are numbered as they come in the structure.", "The remaining notes are on the crystal's structure and ground state.", "r²SCAN puts the magnetic metals Cr, Fe and Co too low in energy beside many of their compounds, so one that has been made can seem unstable, most of all where that element is among its competing phases.", "r²SCAN can give a metal moments that are too large, or that the real one lacks, and can choose the wrong order."], "caution": "Some of these results are doubtful; see the notes after them.", "structure": {"cell": {"a": 8.623, "b": 5.094, "c": 5.041, "beta": 122.32}, "sites": [["Zr", "4i", 0.3761, 0, 0.6273], ["Cr", "2a", 0, 0, 0], ["Cr", "2c", 0, 0, 0.5], ["Fe", "4e", 0.25, 0.25, 0]], "relaxed_in": "r²SCAN", "starting_structure": "a calculated one from the Alexandria database"}, "values": {"curie_temperature_K": 751, "mean_field_temperature_K": 1360, "curie_weiss_temperature_K": -282, "model_keeps_the_order": true, "magnon_bandwidth_meV": 614, "spin_wave_stiffness_meV_Å2": 818, "exchange_stiffness_pJ_per_m": 13, "mean_spins_with_what_they_induce_μB": {"Cr2": 1.85, "Cr1": 1.53, "Fe": 1.64}, "chief_couplings": [{"pair": "Cr1–Fe", "distance_Å": 2.5, "neighbours": 4, "spins": "opposed", "J_meV": -62.9}, {"pair": "Cr2–Cr1", "distance_Å": 2.52, "neighbours": 2, "spins": "opposed", "J_meV": -139.5}, {"pair": "Fe–Fe", "distance_Å": 2.55, "neighbours": 2, "spins": "parallel", "J_meV": 51.9}, {"pair": "Fe–Fe", "distance_Å": 5.01, "neighbours": 4, "spins": "parallel", "J_meV": -11.3}, {"pair": "Cr2–Fe", "distance_Å": 2.61, "neighbours": 4, "spins": "parallel", "J_meV": 5.1}, {"pair": "Cr2–Cr2", "distance_Å": 5.22, "neighbours": 4, "spins": "parallel", "J_meV": 16.8}, {"pair": "Cr1–Cr1", "distance_Å": 5.22, "neighbours": 4, "spins": "parallel", "J_meV": 12.8}]}, "ground_state": {"method": "r²SCAN", "program": "dft", "energy_above_hull_meV_per_atom": 107, "magnetic_order": "ferrimagnetic", "kind_of_order_is_decided_in_this_method": null}, "notes_on_the_results": {"notes": ["In this calculation it is a metal. The moment on Zr (0.48 μB) counts as induced, and not as a spin. Induced moments are by Hirshfeld's partitioning.", "All of one atom's couplings add up to: Cr2 +388, Cr1 +454, Fe +212 meV. In such a sum each counts as positive where it favours this order. The model fades them out between 12 and 24 Å, and each sum is of the faded ones, though the chief couplings are given whole. In the model, parallel spins lie 205 meV per spin above this order, with the structure held.", "In the model this order is stable against every small turn, so no spiral, canting or other order lies lower.", "Couplings that oppose this order cancel 41% of those that favour it. The Monte Carlo's figure is sensitive to errors in that share. In a ferrimagnet the Curie–Weiss temperature describes only the susceptibility far above the transition, and says little about the transition itself.", "The magnons are from linear spin-wave theory without anisotropy. Their stiffness is the geometric mean of three principal values that run from 580 to 1100 meV Å². The higher magnons would be broadened by the electrons' spin flips.", "The response is on a k-mesh of 1,000 points, with a smearing of 0.1 eV.", "A metal's distant couplings converge slowly. In our test on 142 metals of up to 16 atoms, by the force theorem, a k-mesh 1.5 times as fine, with the couplings faded out by 36 Å, changed the mean-field temperature by a median 1%. It changed those stiffnesses and magnon speeds that we would give as values by a median 3%, and one in ten by over 14%, and it reversed the order's stability against small turns in 9 of the metals.", "The remaining notes are on the crystal's structure and ground state.", "Whether the kind of order is decided isn't given, since it didn't pass our checks.", "The crystal's relaxation began in space group Imma with 6 atoms in the primitive cell, and didn't keep that symmetry."]}, "run_times": {"this_property": ["r²SCAN single point (6 atoms, 180 k-points, spin-polarised, light settings): 13 s on 4 vCPUs (Intel Xeon).", "r²SCAN single point with exchange couplings (6 atoms, 10×10×10 k-mesh, spin-polarised): 21 min on 8 vCPUs (Intel Xeon).", "UppASD, classical Heisenberg Monte Carlo temperature scan with the model's ground state and spin waves (4 spins and 4,934 couplings per cell, supercells of some thousands of spins): 7.6 min on 4 vCPUs (AMD EPYC).", "Together these used 3.3 vCPU-hours."]}}